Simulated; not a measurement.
{"fragment": "NbI5", "formula": "NbI5", "covered_by": "CH3*, 10 in the cell, or 6.5 a nm²", "face": "NbSi₂(10-12)", "about": "Part of a network of reactions for the thermal atomic layer deposition of NbSi2 on itself. The slab was cut from the crystal at rev-vdW-DF2's lattice (a = 4.810, c = 6.607 Å), and is 7.6 Å thick, with its lowest 52% of atoms held and Si outermost. In rev-vdW-DF2 it had the lowest surface energy, by only 1 to 3%, of 24 endings of 6 low-index faces that aren't polar, each in its smallest cell, at chemical potentials midway between those of the film's equilibria with its two neighbouring solids. In rev-vdW-DF2's tests of this slab with Cl, CO and an adatom, a finer k-mesh than the energies' moved an energy of adsorption by up to 0.006 eV (0.5%), a wider cell (where the site was the same) by 0.01 eV (1.0%), and more held layers by 0.03 eV (2.5%), where the percentages are of those energies' mean size.", "method": "Plane-wave PAW DFT in our DFT code. rev-vdW-DF2 made the structures and vibrations, from starts that learned potentials proposed, and r²SCAN+rVV10, optB88-vdW and RPBE are single points on those structures. optB88-vdW is close kin to rev-vdW-DF2, so their agreement shows little. RPBE has no dispersion, so it binds large fragments too weakly, to the slab and to each other. A star marks what is adsorbed. Energies are electronic, with no zero-point energy unless they say so. PET-MAD ran with D3 dispersion. The slab is Nb27Si60, with its lowest 45 atoms held, in a cell of 1.53 nm² by 27.5 Å, with a dipole correction. Its k-mesh is 2×2 shifted for structures and 3×3 shifted for energies, which are extrapolated from a Gaussian smearing of 0.2 eV. Each energy had a search for lower electronic states. rev-vdW-DF2's also tested for a magnet, and the other methods have spin only where it found one. In a bond or a structure the slab's atoms are marked (s) and the layer's (l), and z is from the slab's highest atom under the layer alone. Atoms count as bonded within 1.22 times the sum of their covalent radii plus 0.1 Å, and hollows of different stacking aren't told apart. Wavenumbers are with the slab held still, so by the reduced mass the stretch of a bond to one of its atoms is too low, by up to about half where that atom is much the lighter. The layer is held still too, so the stretch of a heavy atom's bond to one of its light atoms can be several times too low. The layer's copies are spectators, and whatever the equation names is added to them. Every structure has that same count, which stay whole on the slab but are arranged anew, and its energy is taken against the layer alone, as its own search arranged it, which needn't be the lowest way. What is added can squeeze the spectators into the rest of a small cell, which can cost more than on a wide face at this coverage. Only a metal atom that is added, bare or in a complex, may bond to spectators, and not if one of its ligands is their like. Any other bond to one counts as another species, and so as another step. Whether such a layer would form, or last at a process's temperature, isn't tested here.", "the_layer_alone_in_rev-vdW-DF2": {"copies_by_their_bonds": {"C to 1 Nb and 1 Si; H to 1 Nb": 6, "C to 1 Si": 4}, "it_rebuilds_the_face": "It moves atoms of the slab by up to about 1.2 Å."}, "known_errors": ["Against 9 binding energies of H, O and small molecules on Ru, Rh and Ir, derived from measurements, the mean absolute error was 0.33 eV (29% of the mean size) in rev-vdW-DF2, 0.49 (43%) in r²SCAN+rVV10, 0.33 (29%) in optB88-vdW and 0.29 (25%) in RPBE. In rev-vdW-DF2, all of them were too strong. RPBE's error is mostly that of NH₃ and two alkanes, which it binds too weakly or not at all. In rev-vdW-DF2, 7 differences between them of over 0.2 eV (0.61 on average) were 25% off, and 100% had the right sign. So rev-vdW-DF2 missed our pass mark (0.2 eV and 25%, with differences under 50% off and 85% right in sign). Trends between faces are barely tested. No measured case had a halogen, a precursor or a large ligand, or was on Mo or a compound.", "In all 26 whole reactions that were checked against tabulated enthalpies (of metal halides, carbonyls and RuO₄), all four methods put the way from the gaseous precursor to the film too far uphill, by a mean 1.6 to 1.9 eV a molecule (47% to 57% of the mean size). Their spread doesn't show this error, and how it's shared among the steps is unknown.", "That check is of clean faces. Among spectators only two values were checked, water's binding among O on Ru and CO's barrier to burning among O on Rh (with 0.44 of a layer, against the measured 0.5), and the mean absolute error was 0.18 eV (20% of the mean size) in rev-vdW-DF2, 0.33 (37%) in r²SCAN+rVV10, 0.18 (21%) in optB88-vdW and 0.27 (30%) in RPBE. These are too few for a pass.", "A lower arrangement may exist. A fragment that is no step's reactant has seldom had such a start.", "Of 161 random states and tops on covered faces, a search twice as long from another seed found one lower by over 0.1 eV for 29 (18%), by 1.12 eV at most, and only a higher one for 25. It found one for 1 of the 2 that had none.", "In 14 random cases with no spin in the narrower cells, VASP's r²SCAN+rVV10 gave the saddles' heights over their two ends within 0.008 eV of this program's on average (1.0% of their mean size), and 0.04 eV at worst."], "search": "The learned potential PET-MAD relaxed 112 starts, and then 96 changes to the lowest. The starts brought the free molecule down onto the layer or into a hole in it, or took its poses from the clean face, so a lower form may lie behind a barrier. Some were set aside, as one of the slab's atoms left its site (16 starts); it broke up (7 starts); a spectator rose out of contact with the slab (1 start). Another learned potential relaxed the lowest again. DFT relaxed 5 of the proposed structures.", "reaction": "NbI5(g) → NbI5*", "its_energy_eV": {"covered": {"rev-vdW-DF2": -1.16, "r²SCAN+rVV10": -1.38, "optB88-vdW": -1.41, "RPBE": -0.07, "range": "1.34 eV, 133% of their mean size (0.25 eV without RPBE)", "signs": "agree"}, "clean": {"rev-vdW-DF2": -3.54, "r²SCAN+rVV10": -3.62, "optB88-vdW": -3.32, "RPBE": -1.53}}, "rise_from_the_clean_face_eV": {"rev-vdW-DF2": 2.38, "r²SCAN+rVV10": 2.23, "optB88-vdW": 1.91, "RPBE": 1.46, "range": "0.92 eV, 46% of their mean size (0.47 eV without RPBE)", "signs": "agree"}, "entrance": "PET-MAD pressed the molecule through the layer onto the slab and lifted it off in several ways, and DFT relaxed only the highest point of the lowest one or two, with the height of its centre held and springs that keep its bonds from stretching far, which can raise it. A point whose layer then moved by over 0.8 Å is passed over, so the easiest way in may be lower. It lay 4.5 Å from the slab, and at 0.59 eV against the free molecule in rev-vdW-DF2. It was still 1.2 Å above the layer there, so that energy probably comes from bending the molecule or rearranging the layer, which weren't told apart. It may be a real cost of getting ready to bind, or may be the search's.", "in_rev-vdW-DF2": {"bonded": "it lies clear of the slab", "bonded_on_the_clean_face": "Nb to 2 Nb and 4 Si; I to 1 Nb and 1 Si; I to 1 Nb; I to 1 Si (×2)", "bonds_to_the_slab_Å": "none, and the nearest contact is 4.54 Å", "own_bonds_Å": {"Nb1–I2": 2.73, "Nb1–I3": 2.74, "Nb1–I4": 2.73, "Nb1–I5": 2.76, "Nb1–I6": 2.62}, "bader_charge_e": -0.48, "bader_charges_e": {"Nb1": 1.54, "I2": -0.43, "I3": -0.42, "I4": -0.43, "I5": -0.44, "I6": -0.3}, "work_function_eV": {"the_layer_alone": 3.54, "with_it": 4.75}, "moment_of_the_cell_μB": 0.62, "wavenumbers_cm-1": "8 12 14 19 22 24 35 41 64 67 76 81 86 116 145 208 216 248", "to_the_nearest_spectators_Å": ["I2–H(l) 2.98", "I4–H(l) 3.05", "I2–H(l) 3.06"], "structure_Å": "Nb1 0.00 0.00 4.83; I2 2.13 1.46 3.93; I3 -1.47 2.31 4.71; I4 -2.15 -1.25 3.70; I5 1.41 -2.29 4.22; I6 0.04 -0.26 7.43; H(l) 2.57 -0.47 1.69; H(l) -2.64 -3.38 1.57; H(l) 0.72 0.20 1.52"}, "notes": ["NbI5* is bound differently on the clean face (Nb to 2 Nb and 4 Si; I to 1 Nb and 1 Si; I to 1 Nb; I to 1 Si (×2)), so the two faces' values are of unlike states."], "doubts": ["Some of these results are doubtful; see the notes after them."], "notes_on_the_results": {"doubts": ["NbI5*, with the layer, moves an atom of the slab by about 1.21 Å, so it doesn't simply lie on the face as that was cut.", "NbI5* has no bond to the surface, but a Bader charge of -0.48 e in rev-vdW-DF2. The energy of such a transfer of charge depends on the cell's area, and these functionals tend to overstate it.", "In rev-vdW-DF2 3 of 6 starts of NbI5* on the clean face didn't stay as they were. The lowest of those became NbI3* + 2 I*, 0.77 eV below the given state, which may be short-lived.", "On PET-MAD 36 of 112 starts of NbI5* on the clean face broke up, so it may split as it lands. Its state is only the lowest that stayed whole."]}, "run_times": ["a search for a fragment's layers with the learned potential PET-MAD (167 atoms): 6,294 s on 16 vCPUs (AMD EPYC).", "anneals by molecular dynamics, and relaxations with a learned potential, and not DFT (127 atoms): 139 s on one shared H100.", "relaxations with a learned potential, and not DFT, 2 runs (127 to 133 atoms): 2 s each on one shared H100.", "rev-vdW-DF2 relaxation of a slab in our DFT code, 9 runs (127 to 133 atoms): 158 to 628 s each on 16 vCPUs (AMD EPYC, Intel Xeon).", "rev-vdW-DF2 single point on a slab in our DFT code, with a search for lower electronic states, 5 runs (127 atoms): 31 to 341 s each on 16 vCPUs (AMD EPYC, Intel Xeon).", "a search for a fragment's poses with the learned potential PET-MAD (93 atoms): 840 s on 16 vCPUs (AMD EPYC).", "a search for a fragment's poses among spectators with the learned potential PET-MAD (133 atoms): 2,712 s on 16 vCPUs (AMD EPYC).", "r²SCAN+rVV10 single point on a slab in our DFT code, with a search for lower electronic states, 2 runs (127 atoms): 193 to 217 s each on 16 vCPUs (AMD EPYC).", "optB88-vdW single point on a slab in our DFT code, with a search for lower electronic states, 2 runs (127 atoms): 82 to 107 s each on 16 vCPUs (AMD EPYC, Intel Xeon).", "RPBE single point on a slab in our DFT code, with a search for lower electronic states, 2 runs (127 atoms): 46 to 91 s each on 16 vCPUs (AMD EPYC, Intel Xeon).", "rev-vdW-DF2 single point on a slab in our DFT code, with a search for lower electronic states, 2 runs (133 atoms): 185 to 261 s each on 32 vCPUs (AMD EPYC, Intel Xeon).", "rev-vdW-DF2 force constants of an adsorbate by finite differences in our DFT code (133 atoms): 2,234 s on 16 vCPUs (Intel Xeon).", "r²SCAN+rVV10 single point on a slab in our DFT code, with a search for lower electronic states, 2 runs (133 atoms): 248 to 410 s each on 32 vCPUs (AMD EPYC, Intel Xeon).", "optB88-vdW single point on a slab in our DFT code, with a search for lower electronic states, 2 runs (133 atoms): 137 to 188 s each on 32 vCPUs (AMD EPYC).", "RPBE single point on a slab in our DFT code, with a search for lower electronic states, 2 runs (133 atoms): 116 to 185 s each on 32 vCPUs (AMD EPYC).", "rev-vdW-DF2 relaxation with a molecule's height held in our DFT code, with the learned potential PET-MAD choosing the steps, 2 runs (133 atoms): 509 to 514 s each on 16 vCPUs (Intel Xeon)."]}